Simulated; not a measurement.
{"material": "amorphous SiO₂/largely crystalline HfO₂ with an oxide layer of 50% Ca and 50% Zr", "family": "dipole layers between amorphous silica and largely crystalline hafnia", "design": {"dopant": "Zr", "codopant": "Ca", "share": 50}, "added_cations_1e14_per_cm2": {"Ca": 3.63, "Zr": 3.63}, "method": "Learned potentials made this structure. NEP89 quenched the two films, and PET-MAD relaxed them, and then, with every mass set to 25 u, melted the middle of the stack at 5000 K, held it at 3200 K for 4.5 ps, cooled it to 1400 K in 9 ps and then to 100 K, and relaxed it. r²SCAN at 500 eV (PAW, Γ point, dipole correction) then relaxed it for up to 12 steps, towards 0.12 eV/Å. Atoms tagged 0 stayed where the potentials put them, and those tagged 2 moved as one body. The undoped stacks' and crystalline oxides' values were calculated beforehand in the DFT code, with the same PAW files. A threshold shift is the vacuum step of a blank, which is the same stack with a layer of HfO₂, less this stack's.", "check_against_measurements": "This method missed its check: for six elements, differences between mean shifts were 0.32 V off, where 0.25 was allowed and predicting no change gives 0.44. That supports a large change's direction, and not its size. The other quantities are unchecked. No measured shift was compared for Ca. No measured shift was compared for Zr.", "limits": "There is no silicon channel, gate metal or fixed charge, and the layer was put at the interface by hand. The potentials have no explicit long-range electrostatics. PET-MAD's energies favour large dipoles more than r²SCAN's do, so it probably exaggerates differences between layers. The slab's free faces can set its gap. The melt's height is fixed by an assumed volume for each oxide, which the added thickness mostly repeats.", "note": "This is one small glass. Its step scatters from glass to glass by 0.6 to 1.2 V, depending on the layer, so only the mean of many is a prediction. A state's shares are as the DFT code divides it among the atoms, and another division would give other shares.", "zero_of_the_shifts": "The blank only adds HfO₂ to HfO₂, which should shift nothing, yet its vacuum step lies 0.26 ± 0.05 V from that of the stack with no layer, for an unknown cause. So the zero of these shifts is unsure by about that much, and those from the blank were mostly more negative than the measured ones.", "threshold_shift_of_all_cells_V": {"mean": -0.482, "standard_error": 0.075, "cells": 127, "mean_from_the_stack_with_no_layer": -0.213}, "r2SCAN": {"vacuum_step_hafnia_less_silica_eV": -1.673, "slab_gap_eV": 3.736, "highest_filled_state_shares": {"O": 0.95, "Si": 0.02, "Hf": 0.0, "Zr": 0.02, "Ca": 0.0}, "lowest_empty_state_shares": {"O": 0.46, "Si": 0.0, "Hf": 0.53, "Zr": 0.0, "Ca": 0.0}, "threshold_shift_V": 0.047, "largest_force_left_eV_per_angstrom": 0.079, "dopants": {"Ca": {"effective_coordination_number": 4.98, "oxygen_bond_angstrom": 2.372, "share_of_its_oxygens_on_Si": 0.48, "share_of_its_oxygens_on_Hf": 0.67}, "Zr": {"effective_coordination_number": 5.25, "oxygen_bond_angstrom": 2.092, "share_of_its_oxygens_on_Si": 0.56, "share_of_its_oxygens_on_Hf": 0.5}}, "Si_O_Si_bridges": 38, "oxygens_on_one_Si": 20, "O_O_bonds": 0}, "structure_from_the_learned_potentials": {"cell_angstrom": [10.5, 10.5, 29.0], "elements": "O Si O O O O O O O O O O O Si Si Si O O Si Si O O O O Si Si O Si Si O Si O Si O O O O Si O Si Si O O O Si O O O O O Si O O O O O O O Si O Si O Si O O Si Si Si Si O O O O Hf O O O Hf O O O Hf O O Hf O O Hf Hf O O Hf O O O O Hf O O O O Hf Hf O Hf O Hf Hf O Hf O O O Hf O O Hf O O Hf O O O Hf Hf O Hf O O O O Hf Hf O O Hf O O O O O Hf O O Zr O Ca O O O O Ca Ca Zr Zr O Zr Ca O O O O O O", "tags": "10011000111011110011001000001110011011000111110101101001111000011100110012112122211122112221111112212122222121121222112122112111221221122111222111111111111111111111", "positions_angstrom": [[3.944, 7.041, 17.279], [8.002, 7.991, 6.07], [7.133, 3.147, 7.441], [7.96, 6.354, 9.439], [0.644, 4.459, 9.698], [8.863, 3.274, 5.533], [6.727, 7.056, 5.684], [1.797, 2.548, 8.52], [7.397, 9.045, 16.499], [3.019, 5.039, 10.834], [1.36, 6.995, 10.46], [3.029, 1.208, 6.606], [1.224, 9.769, 10.427], [6.856, 10.121, 15.398], [7.165, 1.813, 11.364], [2.067, 8.454, 10.914], [7.755, 9.486, 5.408], [6.931, 1.698, 5.184], [4.493, 4.753, 11.436], [4.159, 1.659, 11.968], [6.109, 5.636, 7.816], [7.339, 0.576, 7.545], [7.428, 3.159, 12.26], [2.779, 5.827, 8.422], [5.842, 5.8, 6.229], [6.678, 1.872, 8.312], [9.803, 2.257, 7.989], [6.895, 0.259, 5.986], [4.862, 8.936, 9.458], [7.033, 1.137, 15.95], [8.395, 3.589, 13.512], [10.271, 7.116, 8.201], [10.006, 3.238, 6.671], [2.909, 1.246, 11.003], [5.673, 1.229, 11.592], [5.298, 10.439, 5.988], [4.825, 5.677, 12.691], [7.708, 7.467, 16.571], [10.113, 4.796, 7.116], [2.876, 5.554, 6.822], [8.895, 7.682, 8.86], [7.237, 2.148, 9.786], [9.19, 5.145, 19.196], [5.445, 8.668, 12.846], [3.761, 6.31, 15.823], [3.971, 7.551, 14.763], [8.03, 8.326, 7.655], [5.68, 5.014, 10.329], [1.516, 6.285, 6.237], [7.333, 7.114, 12.249], [1.342, 0.746, 11.138], [4.183, 9.732, 8.154], [6.12, 9.609, 10.212], [0.881, 2.665, 6.021], [4.234, 6.1, 6.098], [8.925, 8.515, 10.214], [2.238, 8.508, 12.519], [3.558, 8.627, 10.366], [1.92, 5.557, 9.794], [3.01, 3.944, 6.629], [10.464, 6.344, 6.778], [6.355, 4.455, 5.414], [4.367, 0.51, 7.192], [4.27, 3.453, 16.884], [0.31, 1.842, 10.467], [6.328, 6.12, 9.304], [2.219, 2.569, 6.94], [7.271, 3.165, 5.828], [0.393, 2.835, 9.214], [5.42, 7.44, 9.242], [9.401, 7.14, 5.771], [5.075, 1.674, 8.094], [4.033, 0.576, 17.402], [9.074, 10.089, 23.388], [2.64, 9.802, 15.267], [6.683, 6.572, 17.538], [5.574, 8.625, 21.994], [8.913, 3.247, 19.191], [2.074, 0.848, 21.808], [2.075, 3.373, 21.996], [7.325, 0.882, 23.763], [2.055, 8.684, 19.564], [7.733, 3.873, 15.021], [3.603, 7.185, 20.095], [7.323, 7.506, 22.284], [3.822, 6.133, 23.755], [9.164, 7.14, 17.226], [2.055, 1.33, 19.685], [2.074, 10.09, 23.389], [3.825, 8.941, 23.815], [9.072, 0.842, 21.805], [5.497, 7.149, 19.172], [0.675, 10.227, 19.745], [5.245, 9.834, 15.306], [2.423, 5.403, 15.736], [7.23, 7.252, 20.16], [8.774, 2.284, 16.095], [3.824, 0.883, 23.759], [2.074, 8.623, 21.997], [9.263, 1.526, 18.024], [5.575, 6.099, 21.803], [3.282, 4.771, 19.994], [3.824, 2.258, 22.288], [9.074, 3.368, 21.999], [5.574, 4.842, 23.384], [7.321, 3.692, 23.814], [3.823, 7.509, 22.286], [9.272, 0.352, 19.706], [7.323, 8.94, 23.811], [1.99, 3.645, 16.721], [2.076, 4.553, 18.618], [0.325, 3.69, 23.814], [0.165, 2.284, 20.173], [5.575, 10.091, 23.388], [9.076, 8.62, 21.996], [0.321, 6.131, 23.764], [9.098, 7.125, 19.323], [5.02, 5.067, 18.983], [9.078, 6.092, 21.803], [3.677, 9.309, 13.607], [2.068, 6.097, 21.805], [3.825, 3.692, 23.814], [10.082, 0.452, 15.532], [5.874, 4.526, 17.151], [0.324, 7.503, 22.289], [3.616, 2.668, 20.141], [4.003, 9.194, 16.884], [1.584, 1.85, 17.857], [0.325, 8.939, 23.816], [7.324, 6.134, 23.755], [7.616, 2.004, 20.113], [2.074, 4.841, 23.387], [7.323, 2.255, 22.289], [0.412, 7.532, 20.107], [2.03, 9.145, 17.646], [0.324, 2.254, 22.288], [5.574, 3.375, 21.994], [8.612, 9.184, 19.146], [8.227, 0.644, 11.764], [9.318, 4.873, 13.21], [5.577, 0.849, 21.807], [9.074, 4.84, 23.388], [0.322, 0.88, 23.76], [5.305, 8.965, 18.475], [9.593, 0.136, 13.438], [5.181, 5.525, 15.482], [4.511, 1.665, 15.49], [10.416, 3.633, 16.398], [4.308, 3.261, 12.05], [3.918, 0.842, 13.344], [9.151, 2.207, 13.982], [9.479, 6.699, 11.754], [9.587, 5.517, 15.419], [5.97, 6.879, 13.696], [7.38, 9.106, 11.774], [7.621, 6.842, 15.087], [1.438, 0.507, 16.308], [5.35, 0.593, 19.335], [3.28, 10.227, 19.893], [9.417, 8.832, 12.724], [7.565, 3.473, 17.578], [2.228, 2.113, 15.433], [0.866, 0.635, 12.664], [7.523, 9.97, 13.954]]}, "structure_after_r2SCAN": {"cell_angstrom": [10.5, 10.5, 29.0], "elements": "O Si O O O O O O O O O O O Si Si Si O O Si Si O O O O Si Si O Si Si O Si O Si O O O O Si O Si Si O O O Si O O O O O Si O O O O O O O Si O Si O Si O O Si Si Si Si O O O O Hf O O O Hf O O O Hf O O Hf O O Hf Hf O O Hf O O O O Hf O O O O Hf Hf O Hf O Hf Hf O Hf O O O Hf O O Hf O O Hf O O O Hf Hf O Hf O O O O Hf Hf O O Hf O O O O O Hf O O Zr O Ca O O O O Ca Ca Zr Zr O Zr Ca O O O O O O", "tags": "10011000111011110011001000001110011011000111110101101001111000011100110012112122211122112221111112212122222121121222112122112111221221122111222111111111111111111111", "positions_angstrom": [[3.652, 7.261, 17.255], [8.002, 7.991, 6.07], [7.133, 3.147, 7.441], [7.966, 6.35, 9.445], [0.635, 4.468, 9.678], [8.863, 3.274, 5.533], [6.727, 7.056, 5.684], [1.797, 2.548, 8.52], [7.131, 9.271, 16.532], [2.969, 5.107, 10.848], [1.312, 7.026, 10.427], [3.029, 1.208, 6.606], [1.214, 9.807, 10.381], [6.624, 10.307, 15.377], [7.138, 1.892, 11.371], [2.03, 8.475, 10.87], [7.755, 9.486, 5.408], [6.931, 1.698, 5.184], [4.447, 4.826, 11.423], [4.128, 1.729, 11.98], [6.109, 5.636, 7.816], [7.339, 0.576, 7.545], [7.431, 3.281, 12.179], [2.779, 5.827, 8.422], [5.842, 5.8, 6.229], [6.678, 1.872, 8.312], [9.803, 2.257, 7.989], [6.895, 0.259, 5.986], [4.838, 8.951, 9.457], [6.783, 1.353, 15.848], [8.377, 3.733, 13.439], [10.271, 7.116, 8.201], [10.006, 3.238, 6.671], [2.893, 1.236, 11.029], [5.662, 1.294, 11.673], [5.298, 10.439, 5.988], [4.748, 5.726, 12.707], [7.387, 7.687, 16.662], [10.113, 4.796, 7.116], [2.876, 5.554, 6.822], [8.895, 7.682, 8.86], [7.202, 2.168, 9.788], [8.58, 5.394, 19.302], [5.303, 8.799, 12.872], [3.501, 6.499, 15.803], [3.774, 7.685, 14.712], [8.03, 8.326, 7.655], [5.642, 5.091, 10.337], [1.516, 6.285, 6.237], [7.219, 7.233, 12.318], [1.31, 0.761, 11.142], [4.183, 9.732, 8.154], [6.031, 9.684, 10.254], [0.881, 2.665, 6.021], [4.234, 6.1, 6.098], [8.889, 8.53, 10.213], [2.164, 8.565, 12.476], [3.529, 8.565, 10.327], [1.884, 5.586, 9.777], [3.01, 3.944, 6.629], [10.464, 6.344, 6.778], [6.355, 4.455, 5.414], [4.367, 0.51, 7.192], [3.927, 3.663, 17.012], [0.306, 1.874, 10.474], [6.335, 6.15, 9.294], [2.219, 2.569, 6.94], [7.271, 3.165, 5.828], [0.389, 2.848, 9.204], [5.483, 7.502, 9.205], [9.401, 7.14, 5.771], [5.075, 1.674, 8.094], [3.605, 0.802, 17.305], [8.499, 10.409, 23.43], [2.382, 9.93, 15.226], [6.315, 6.887, 17.658], [4.998, 8.945, 22.037], [8.358, 3.499, 19.181], [1.498, 1.168, 21.85], [1.499, 3.694, 22.038], [6.749, 1.202, 23.806], [1.537, 9.0, 19.57], [7.65, 4.036, 14.898], [3.063, 7.503, 20.111], [6.748, 7.827, 22.326], [3.247, 6.453, 23.798], [8.824, 7.352, 17.34], [1.47, 1.665, 19.739], [1.499, 10.41, 23.431], [3.25, 9.261, 23.858], [8.497, 1.163, 21.847], [5.004, 7.455, 19.236], [0.141, 10.524, 19.726], [5.009, 9.998, 15.329], [2.162, 5.604, 15.723], [6.7, 7.57, 20.242], [8.547, 2.467, 16.041], [3.249, 1.203, 23.801], [1.499, 8.943, 22.039], [8.793, 1.774, 18.035], [4.999, 6.419, 21.845], [2.772, 5.088, 20.042], [3.248, 2.578, 22.331], [8.498, 3.688, 22.042], [4.999, 5.162, 23.427], [6.746, 4.013, 23.856], [3.247, 7.829, 22.328], [8.734, 0.612, 19.719], [6.748, 9.261, 23.853], [1.682, 3.862, 16.718], [1.658, 4.865, 18.601], [-0.25, 4.01, 23.856], [-0.396, 2.59, 20.199], [5.0, 10.412, 23.43], [8.5, 8.94, 22.038], [-0.254, 6.451, 23.806], [8.575, 7.373, 19.416], [4.551, 5.367, 19.106], [8.502, 6.412, 21.846], [3.514, 9.461, 13.611], [1.493, 6.417, 21.848], [3.249, 4.012, 23.856], [9.881, 0.654, 15.579], [5.461, 4.812, 17.316], [-0.252, 7.823, 22.332], [3.057, 2.977, 20.194], [3.696, 9.404, 16.879], [1.228, 2.094, 17.854], [-0.251, 9.26, 23.858], [6.748, 6.454, 23.798], [7.037, 2.319, 20.119], [1.498, 5.161, 23.43], [6.747, 2.575, 22.332], [-0.113, 7.834, 20.152], [1.699, 9.36, 17.649], [-0.251, 2.575, 22.33], [4.998, 3.695, 22.036], [8.101, 9.439, 19.187], [8.19, 0.72, 11.782], [9.3, 5.024, 13.183], [5.001, 1.169, 21.849], [8.499, 5.16, 23.43], [-0.254, 1.2, 23.802], [4.854, 9.283, 18.561], [9.493, 0.252, 13.463], [4.914, 5.671, 15.554], [4.31, 1.945, 15.495], [10.123, 3.86, 16.409], [4.278, 3.325, 12.004], [3.83, 0.999, 13.39], [9.094, 2.347, 13.944], [9.414, 6.843, 11.778], [9.288, 5.733, 15.428], [5.794, 7.003, 13.714], [7.25, 9.206, 11.834], [7.329, 7.014, 15.195], [1.262, 0.71, 16.31], [4.764, 0.956, 19.376], [2.719, 10.578, 19.895], [9.294, 8.938, 12.786], [7.149, 3.757, 17.5], [1.999, 2.345, 15.432], [0.799, 0.638, 12.664], [7.366, 10.102, 13.974]]}, "run_times": ["melt and quench of 2 cells with the learned potential PET-MAD, 64 runs (164 atoms): 1,963 to 5,732 s each on 4 vCPUs (AMD EPYC, Intel Xeon).", "r²SCAN relaxation, 127 runs (164 atoms): 104 to 916 s each on 16 vCPUs (AMD EPYC, Intel Xeon).", "HSE06 single point, 4 runs (164 atoms): 477 to 692 s each on 16 vCPUs (AMD EPYC, Intel Xeon)."]}